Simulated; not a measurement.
{"formula": "C10H12O4", "space_group": "P-1", "property": "refractive index and optical absorption", "method": {"name": "r²SCAN+rVV10 by independent particles, moved to HSE06's gap, without excitons, local fields, phonons or spin–orbit coupling", "program": "dft", "known_error": "In our tests on three crystals of molecules or rare-gas atoms the refractive index was 6 to 9% too high, partly because their relaxed cells are denser than the measured ones."}, "notes": ["Local fields, which are strong in a molecule or a molecular ion, would lower the index most along its bonds, and can halve the birefringence, though they hardly changed a carbonate's.", "The onsets rest on HSE06's gap, which is too narrow in such crystals, and leave out excitons, which lower a real edge and so take back much of that error, or reverse it. In our two tests, that gap lay 0.3 and 0.4 eV above the measured edge of absorption.", "Coordinates of k are in the reciprocal axes of the conventional cell."], "caution": "The crystal's structure or ground state is in some doubt; see the notes after the results.", "values": {"refractive_index_at_long_wavelengths": 1.95, "electronic_permittivity": 3.82, "refractive_index_at_589_nm": 2.31, "refractive_index_at_589_nm_by_polarisation": {"at 29° from b": 1.52, "at 50° from c": 1.71, "at 37° from a": 3.28}, "birefringence_at_long_wavelengths": 1.036, "birefringence_at_589_nm": 1.762, "abbe_number": null, "onset_of_direct_absorption_at_1_per_μm_eV": 2.5, "onset_above_band_gap_eV": 0.0, "onset_of_direct_absorption_at_10_per_μm_eV": 2.54, "direct_absorption_at_589_nm_per_μm": 0, "efficiency_of_an_ideal_solar_cell_0.5_μm_thick_by_direct_absorption_percent": 12.6}, "structure": {"cell": {"a": 5.848, "b": 7.281, "c": 11.222, "alpha": 93.4, "beta": 91.65, "gamma": 105.1}, "sites": [["C", "2i", -0.0096, 0.1903, 0.4379], ["C", "2i", 0.0518, 0.757, 0.9811], ["C", "2i", 0.081, 0.7447, 0.4468], ["C", "2i", 0.1466, 0.7009, 0.8696], ["C", "2i", 0.2168, 0.2508, 0.4059], ["C", "2i", 0.2901, 0.2858, 0.9071], ["C", "2i", 0.3038, 0.1961, 0.2955], ["C", "2i", 0.3733, 0.7789, 0.8426], ["C", "2i", 0.4012, 0.7492, 0.3246], ["C", "2i", 0.4687, 0.7282, 0.7335], ["H", "2i", 0.0285, 0.5938, 0.809], ["H", "2i", 0.1452, 0.9052, 0.6208], ["H", "2i", 0.1956, 0.3103, 0.827], ["H", "2i", 0.1839, 0.092, 0.2333], ["H", "2i", 0.2914, 0.1363, 0.9064], ["H", "2i", 0.3427, 0.3491, 0.4685], ["H", "2i", 0.3309, 0.813, 0.2512], ["H", "2i", 0.348, 0.5945, 0.3085], ["H", "2i", 0.3507, 0.6225, 0.6715], ["H", "2i", 0.4702, 0.3775, 0.9144], ["H", "2i", 0.4067, 0.201, 0.6659], ["H", "2i", 0.4892, 0.8853, 0.9048], ["O", "2i", 0.0529, 0.3519, 0.6321], ["O", "2i", 0.1616, 0.8726, 0.0593], ["O", "2i", 0.178, 0.3358, 0.0123], ["O", "2i", 0.3162, 0.8047, 0.4365]], "relaxed_in": "r²SCAN+rVV10", "starting_structure": "a measured one from the Crystallography Open Database"}, "ground_state": {"method": "r²SCAN+rVV10", "program": "dft", "energy_above_hull_meV_per_atom": 228, "magnetic_order": "none"}, "notes_on_the_results": {"notes": ["Every transition is moved up by 0.63 eV, which makes the least direct gap 2.50 eV, as in HSE06. That is also its band gap.", "The transition across r²SCAN+rVV10's least direct gap, at the zone-boundary point k = (0.5, −0.5, 0), is allowed: its Kane energy 2|p|²/m is 2.65 eV, as a mean over polarisations.", "Some polarisation reaches 1 per μm at 2.50 eV, and at 4.64 eV all of them do, a spread of 2.14 eV. The first polarisation lies at 36° from a and the last at 16° from c, 59° apart.", "Up to 9 eV, the mean ε₂, smoothed by 0.1 eV, has peaks of 6.6 at 2.8 eV, 7.2 at 3.1 eV, 0.52 at 4.9 eV and 1.0 at 6.6 eV.", "The mean index rises by 0.9978 from 656 to 486 nm, for an Abbe number of 1.3, which doesn't count, since the crystal absorbs at or near those wavelengths.", "Sunlight (AM1.5G) offers 6.3 mA/cm² above the band gap of 2.50 eV, of which a film 500 nm thick on a mirror, with no reflection at its front, absorbs 6.2. With only the radiative loss of a perfect absorber with that gap, a film's efficiency would be 12.6%.", "The remaining notes are on the crystal's structure and ground state.", "Its volume ends 8% smaller than in the measured structure from which it began. The calculation leaves out thermal and zero-point expansion.", "Another structure of this formula, in space group P2_1/c, made of separate C₅H₆O₂ molecules, lies 18 meV per atom below the crystal.", "In our tests on crystals of molecules, so narrow a gap in r²SCAN+rVV10 was typically 25 to 40% narrower than HSE06's, which may itself be too narrow."]}, "run_times": {"this_property": ["HSE06 single point with band energies (52 atoms, 24 k-points, bands at 4 k-points): 30 s on 32 vCPUs (AMD EPYC).", "r²SCAN+rVV10 single point with independent-particle optics (52 atoms, 40 k-points, 194 bands, k·p interpolation between the k-points): 30 s on 16 vCPUs (AMD EPYC).", "r²SCAN+rVV10 single point with independent-particle optics (52 atoms, 40 k-points, 1 k-point for the optics, 66 empty bands): 25 s on 16 vCPUs (AMD EPYC).", "Together these used 31 vCPU-minutes."]}}